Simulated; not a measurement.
{"formula": "La6AlSe5", "space_group": "C2/m", "property": "electric field gradients and quadrupole couplings", "method": {"name": "r²SCAN+rVV10", "program": "dft", "known_error": "In our tests on 74 crystals, 83 quadrupole couplings of various elements lay typically 10% from the measured ones, and within 25% four times in five, though small ones can be far off."}, "notes": ["The gradients are for atoms at rest. Vzz is the tensor's principal value of largest size. A coupling is the size of eQVzz/h, for the isotope's tabulated quadrupole moment Q (Stone, IAEA, INDC(NDS)-0833, 2021). A site's number counts its element's sites in the structure's order."], "caution": "Some of these results are doubtful; see the notes after them.", "structure": {"cell": {"a": 7.529, "b": 13.051, "c": 7.525, "beta": 109.5}, "sites": [["La", "4i", 0.2497, 0, 0.7515], ["La", "8j", 0.2507, 0.334, 0.7506], ["Al", "2a", 0, 0, 0], ["Se", "2d", 0, 0.5, 0.5], ["Se", "4g", 0, 0.3333, 0], ["Se", "4h", 0, 0.1665, 0.5]], "relaxed_in": "r²SCAN+rVV10", "starting_structure": "a calculated one from the Alexandria database"}, "values": {"sites": {"La1": {"Vzz_1e21_V_per_m2": -5.36, "asymmetry": 0.09, "isotope": "139La", "quadrupole_coupling_size_MHz": 26.7, "highest_NQR_line_MHz": 5.71}, "La2": {"Vzz_1e21_V_per_m2": -5.29, "asymmetry": 0.04, "isotope": "139La", "quadrupole_coupling_size_MHz": 26.4, "highest_NQR_line_MHz": 5.65}, "Al": {"Vzz_1e21_V_per_m2": 0.16, "asymmetry": 0.12, "Vzz_axis": "along b", "isotope": "27Al", "quadrupole_coupling_size_MHz": 0.56, "highest_NQR_line_MHz": 0.167}, "Se1": {"Vzz_1e21_V_per_m2": -2.84, "asymmetry": 0.79}, "Se2": {"Vzz_1e21_V_per_m2": 1.56, "asymmetry": 0.02}, "Se3": {"Vzz_1e21_V_per_m2": -1.78, "asymmetry": 0.24}}}, "ground_state": {"method": "r²SCAN+rVV10", "program": "dft", "energy_above_hull_meV_per_atom": 33, "magnetic_order": "none"}, "notes_on_the_results": {"notes": ["At Al, a coarser mesh of k-points changes the gradient by 24%.", "By Löwdin's projections, Al's p orbital along the axis of Vzz holds 0.84 electrons, and the two across it 0.85 each on average. These counts move charge from anions to cations, so they compare only between sites with like neighbours, and to about 0.03 electron. In our tests an imbalance of under 0.2 electron followed the gradient poorly.", "At La1, La2, Se1, Se2 and Se3, a coarser mesh of k-points may change the gradient by up to a quarter, or by 0.04 × 10²¹ V/m² where it is small."]}, "run_times": {"this_property": ["r²SCAN+rVV10 single point with electric field gradients, 2 runs (12 atoms): 18 s (294 k-points) and 32 s (576 k-points) on 16 vCPUs (AMD EPYC).", "r²SCAN+rVV10 single point (12 atoms, 294 k-points): 31 s on 16 vCPUs (AMD EPYC).", "Together these used 22 vCPU-minutes."]}}